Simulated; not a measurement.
{"step": "Ti(CH3C(CH2)CH3)F3* → TiF3* + CH3C(CH2)CH3*", "face": "γ-TiAl(110)", "about": "Part of a network of reactions for the thermal atomic layer deposition of TiAl on itself. The slab was cut from the crystal at rev-vdW-DF2's lattice (a = 2.808, c = 4.064 Å), and is 8.4 Å thick, with its lowest 57% of atoms held and Al outermost. Its indices are those of the usual four-atom cell, whose a is √2 times that one. In rev-vdW-DF2 it had the lowest surface energy, by only 1 to 3%, of 8 endings of 5 low-index faces that aren't polar, each in its smallest cell, at chemical potentials midway between those of the film's equilibria with its two neighbouring solids. In rev-vdW-DF2's tests of this slab with Cl, CO and an adatom, a finer k-mesh than the energies' moved an energy of adsorption by up to 0.02 eV (1.3%), a wider cell (where the site was the same) by 0.02 eV (1.4%), and more held layers by 0.09 eV (6.0%), where the percentages are of those energies' mean size. The film is taken to be this form of the crystal, though it may grow in another, or be amorphous. The clean slab has no moment in rev-vdW-DF2, but r²SCAN+rVV10 has a magnetic state that is 5 meV an atom lower, which isn't used.", "method": "Plane-wave PAW DFT in our DFT code. rev-vdW-DF2 made the structures and vibrations, from starts that learned potentials proposed, and r²SCAN+rVV10, optB88-vdW and RPBE are single points on those structures. optB88-vdW is close kin to rev-vdW-DF2, so their agreement shows little, and RPBE has no dispersion, so it binds large fragments too weakly. A star marks what is adsorbed. Each fragment is alone in its cell on a clean face, where a film that grows is crowded and rough. Energies are electronic, with no zero-point energy unless they say so. The slab is Al48Ti36, with its lowest 48 atoms held, in a cell of 1.37 nm² by 27.5 Å, with a dipole correction. Its k-mesh is 2×2 shifted for structures and 3×3 for energies, which are extrapolated from a Gaussian smearing of 0.2 eV. Each energy had a search for lower electronic states. rev-vdW-DF2's also tested for a magnet, and the other methods have spin only where it found one. Wavenumbers are with the slab held still, so by the reduced mass the stretch of a bond to one of its atoms is too low, by up to about half where that atom is much the lighter. Reactants and products are each at their lowest found, and apart, from runs that aren't among those timed here. Atoms count as bonded within 1.22 times the sum of their covalent radii plus 0.1 Å, and hollows of different stacking aren't told apart.", "search": "The learned potential PET-MAD began 32 scans, and refined the lowest, which it also tried at 24 other places. Another learned potential climbed from 32 copies of the lowest tops. DFT tried 3 of the lowest paths, and a lower one may exist. Moves between sites and conformers are taken to be faster than the step. One calculator jumped between all these structures, which is the likely cause of any warning on its trajectory's energy.", "known_errors": ["Against 15 barriers of small molecules on Ru, Rh, Ir and NiAl, derived from measurements (three are those of functionals that match molecular beams, one of them RPBE), the mean absolute error was 0.41 eV (46% of the mean size) in rev-vdW-DF2, 0.50 (55%) in r²SCAN+rVV10, 0.35 (39%) in optB88-vdW and 0.16 (18%) in RPBE. On average rev-vdW-DF2 put the 7 from the gas 0.56 eV (77%) too low, the 5 splittings on the surface 0.29 eV (31%) too low and the 3 recombinations 0.28 eV (22%) too high. In rev-vdW-DF2, 29 differences between them of over 0.2 eV (0.87 on average) were 58% off, and 86% had the right sign. So rev-vdW-DF2 missed our pass mark (0.2 eV and 25%, with differences under 50% off and 85% right in sign). RPBE met it. Trends between faces are barely tested. No measured case had a halogen, a precursor or a large ligand, or was on Mo or a silicide.", "In all 26 whole reactions that were checked against tabulated enthalpies (of metal halides, carbonyls and RuO₄), all four methods put the way from the gaseous precursor to the film too far uphill, by a mean 1.6 to 1.9 eV a molecule (47% to 57% of the mean size). Their spread doesn't show this error, and how it's shared among the steps is unknown.", "A random 162 steps were searched again on PET-MAD alone, about three times as hard and from another seed. In rev-vdW-DF2 its top was over 0.1 eV lower (about 14% of a typical barrier) in 24, and that much higher in 11. Only 10 of the lower ones were converged saddles that lead to the products, and those were at most 0.5 eV lower.", "As a test of the program alone, VASP made r²SCAN+rVV10 single points on the same structures for 1099 steps of smaller fragments without spin. Its barriers differed from our DFT code's by a mean 0.004 eV (0.6% of their mean size), and by at most 0.03."], "outcome": "The top is a saddle that was converged on DFT's forces, with a negative curvature along its mode. DFT relaxations from its two sides gave the structures before and after it. Those could stop at 0.05 eV/Å, so either may be a shelf and no true minimum.", "reaction_energy_eV": {"rev-vdW-DF2": 0.3, "r²SCAN+rVV10": 0.46, "optB88-vdW": 0.32, "RPBE": 0.11, "range": "0.35 eV, 118% of their mean size (0.16 eV without RPBE)", "signs": "agree"}, "in_rev-vdW-DF2": {"apart": {"Ti(CH3C(CH2)CH3)F3*": "Ti to 4 Al and 1 Ti; C to 1 Al; F to 1 Al (×3)", "TiF3*": "Ti to 4 Al and 1 Ti; F to 1 Al (×3)", "CH3C(CH2)CH3*": "no bond to the slab"}, "along_the_path": {"before": {"eV_against_the_top_on_the_structures_mesh": -0.76, "parting_Ti1–C2_Å": 2.38, "bonded": "Ti to 4 Al and 1 Ti; C to 1 Al (×2); F to 1 Al (×3)"}, "top": {"eV_against_the_top_on_the_structures_mesh": 0.0, "parting_Ti1–C2_Å": 3.88, "bonded": "Ti to 4 Al and 1 Ti; C to 1 Al (×2); F to 1 Al (×3)"}, "after": {"eV_against_the_top_on_the_structures_mesh": -0.03, "parting_Ti1–C2_Å": 4.06, "bonded": "Ti to 4 Al and 1 Ti; C to 1 Al (×2); F to 1 Al (×3)"}}, "at_the_top": {"bonds_to_the_slab_Å": {"Ti1–Ti(s)": [2.59], "Ti1–Al(s)": [2.75, 2.82, 2.85, 2.95], "C2–Al(s)": [2.06], "C5–Al(s)": [2.03], "F14–Al(s)": [1.88], "F15–Al(s)": [1.87], "F16–Al(s)": [1.92]}, "own_bonds_Å": {"C2–C5": 1.53, "C5–C6": 1.52, "C5–C10": 1.53, "Ti1–F14": 1.99, "Ti1–F15": 1.98, "Ti1–F16": 1.97}, "bader_charge_e": -2.76, "bader_charges_e": {"Ti1": 1.13, "C2": -0.68, "C5": -0.52, "C6": 0.01, "C10": 0.02, "F14": -0.86, "F15": -0.84, "F16": -0.85}, "work_function_eV": {"clean": 4.29, "with_it": 4.4}, "d_band_centre_of_the_bonded_atoms_when_clean_eV": 1.13, "largest_move_of_a_slab_atom_Å": 0.29, "wavenumbers_cm-1": "26i 86 116 124 131 141 153 172 201 203 213 255 263 265 289 295 318 362 421 431 432 482 514 543 790 913 931 967 983 1012 1093 1145 1174 1334 1343 1358 1417 1425 1437 1437 2778 2830 2863 2877 2941 2952 2968 2984", "structure_Å": "Ti1 0.00 0.00 1.36; C2 -3.04 2.41 1.60; H3 -3.13 1.63 2.39; H4 -4.10 2.62 1.31; C5 -2.37 3.71 2.05; C6 -1.09 3.44 2.83; H7 -0.36 2.86 2.25; H8 -0.59 4.37 3.14; H9 -1.32 2.86 3.75; C10 -3.32 4.56 2.89; H11 -2.86 5.52 3.18; H12 -4.25 4.80 2.34; H13 -3.60 4.02 3.81; F14 1.38 1.35 1.86; F15 1.43 -1.29 1.85; F16 -1.62 -0.97 1.91; Ti(s) -0.05 0.10 -1.23; Al(s) -2.21 -1.28 0.11; Al(s) 2.02 -1.37 0.08; Al(s) -2.15 1.48 -0.02; Al(s) 1.98 1.56 0.10; Al(s) -2.00 4.46 0.20"}}, "doubts": ["Some of these results are doubtful; see the notes after them."], "notes_on_the_results": {"doubts": ["TiF3* has a moment, but r²SCAN+rVV10 would make the whole slab a magnet. So that method ran without spin, and its energy includes rev-vdW-DF2's change with spin, of -0.01 eV.", "TiF3* has a moment in RPBE that differs from rev-vdW-DF2's by over 2 μB, so that energy may include the slab's own magnetism."]}, "run_times": ["a search for a fragment's poses with the learned potential PET-MAD (100 atoms): 1,249 s on 16 vCPUs (Intel Xeon).", "a search for a step's saddles with the learned potential PET-MAD (100 atoms): 1,545 s on 16 vCPUs (Intel Xeon).", "rev-vdW-DF2 search for a saddle and its ends in our DFT code, with the learned potential PET-MAD choosing the steps, 2 runs (100 atoms): 1,267 to 8,302 s each on 16 vCPUs (Intel Xeon).", "rev-vdW-DF2 relaxation of a slab in our DFT code (84 atoms): 24 s on 16 vCPUs (AMD EPYC).", "rev-vdW-DF2 single point on a slab in our DFT code, with a search for lower electronic states, 3 runs (84 to 100 atoms): 22 to 493 s each on 16 vCPUs (AMD EPYC, Intel Xeon).", "r²SCAN+rVV10 single point on a slab in our DFT code, with a search for lower electronic states, 2 runs (84 to 100 atoms): 122 to 238 s each on 16 vCPUs (AMD EPYC, Intel Xeon).", "optB88-vdW single point on a slab in our DFT code, with a search for lower electronic states, 2 runs (84 to 100 atoms): 37 to 127 s each on 16 vCPUs (AMD EPYC).", "RPBE single point on a slab in our DFT code, with a search for lower electronic states, 2 runs (84 to 100 atoms): 27 to 75 s each on 16 vCPUs (AMD EPYC).", "searches for saddles and their ends with a learned potential, and not DFT (100 atoms): 29 s on one shared H100.", "rev-vdW-DF2 force constants of an adsorbate by finite differences in our DFT code, 3 runs (100 atoms): 804 to 2,040 s each on 16 vCPUs (AMD EPYC, Intel Xeon)."]}